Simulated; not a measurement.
{"material": "monolayer Bi₂Se₃ on CoSi₂(110)", "family": "contacts to monolayer semiconductors", "design": {"channel": "Bi2Se3", "contact": "CoSi2", "face": "(110)"}, "system": "monolayer Bi₂Se₃ on CoSi₂(110)", "channel": "Bi₂Se₃", "contact": "CoSi₂", "contact_structure": "fluorite", "contact_face": "(110)", "method": "One unstrained sheet on a slab of the contact, relaxed in r²SCAN+rVV10 by our DFT code, with 0.1 eV of Gaussian smearing, from a structure that the learned potential PET-MAD had chosen and relaxed. The Fermi level and the electrostatic potential are from r²SCAN+rVV10 single points in our DFT code. The work of separation is from r²SCAN+rVV10 single points on the whole and its two parts, in our DFT code. The free sheet's HSE06 band edges, from our DFT code, with spin–orbit shifts from HSE06 runs with and without the coupling in our DFT code, are placed by the electrostatic potential at the sheet's innermost atoms. The values are the cells' weighted mean. The check against measurements used spin–orbit shifts from r²SCAN+rVV10 in VASP, and wasn't repeated with the shifts that are used here.", "check_against_measurements": {"summary": "Against published spectra of 18 monolayers on clean conductors (such as those of Bruix et al.), hole barriers were 0.20 eV off (root mean square, and 0.64 at worst), and the change from one channel to another 0.13 eV off, while three monolayer transistors' electron barriers (Xing et al. and Liu et al.) were 0.16 to 0.63 eV under the calculated ones. The change from one contact to another is much less sure: in those spectra it was 0.23 eV off, no better than predicting no change (0.20), and in devices, mostly of thicker flakes that were calculated as one sheet, it was 0.34 eV off against 0.42, a gain that rests on one laboratory's series, with only 5 of 14 large calculated changes measured at half their size or more. One more measured contact gave no result, as its relaxation didn't settle. A later comparison, with one spectrum each of MoSSe, WSSe, PtTe₂, phosphorene, arsenene and PbI₂ (such as that of Sakano et al.), was worse: their hole barriers were 0.38 eV off (0.73 for phosphorene), and a change of channel 0.41 eV, against 0.73 for predicting none. Beyond those, only the dichalcogenides of Mo and W, PtSe₂, InSe and GaSe were compared. The other properties, the metallic compounds and most of the other contacts weren't.", "properties": {"electron barrier": {"bar": "missed, with an error of 0.23 eV in a change of contact in spectra, against 0.20 for predicting no change, though it met the bar in devices and, over all the spectra, for a change of channel", "least_change_taken_as_resolved": "0.45 eV"}, "hole barrier": {"bar": "missed, with an error of 0.23 eV in a change of contact in spectra, against 0.20 for predicting no change, though it met the bar in devices and, over all the spectra, for a change of channel", "least_change_taken_as_resolved": "0.45 eV"}}, "failed": {"a barrier's change between two contacts, against spectra": "an error in a change of 0.23 eV, against a bar of 0.40 and 0.20 for predicting no change, though it beat that against devices"}}, "limits": "This is an ideal, clean and static contact to an undoped sheet, unlike a metal that is evaporated straight onto one. The free sheet's edges are moved rigidly, which leaves out the contact's screening of the gap and the mixing of their states. Barriers read from transistors can be far lower. Only pure Fe, Co and Ni have spin, and no charge density wave is looked for, though a contact's free top layer can relax into one. The sheet can shift one thin slab's work function by up to about 0.3 eV.", "caution": "Some of these results are doubtful; see the notes after them.", "definitions": "The electron barrier is the sheet's conduction edge less the Fermi level, and the hole barrier the Fermi level less its valence edge. The spacing is between the two facing planes of atoms. The work of separation parts the two without letting either relax.", "free_sheet": {"structure": "quintuple layer", "lattice_A": [4.129, 4.129], "ionisation_energy_eV": 6.283, "electron_affinity_eV": 5.511}, "values": {"electron_barrier_eV": -0.598, "hole_barrier_eV": 1.37, "work_function_of_slab_underside_eV": 4.989, "vacuum_level_change_on_adding_sheet_eV": 0.003, "rigid_work_of_separation_J_per_m2": 1.561, "spacing_between_outer_planes_A": 2.263}, "cells": [{"contact_thickness": "5 planes", "contact_strains": [0.0428, -0.0221], "area_A2": 162.45, "weight": 0.5, "values": {"electron_barrier_eV": -0.638, "hole_barrier_eV": 1.41, "work_function_of_slab_underside_eV": 5.014, "vacuum_level_change_on_adding_sheet_eV": -0.057, "rigid_work_of_separation_J_per_m2": 1.425, "spacing_between_outer_planes_A": 2.274}, "largest_force_eV_per_A": 0.009, "structure_from_learned_potential": {"cell_A": [[-2.065, 10.729, 0.0], [-14.453, -3.576, 0.0], [0.0, 0.0, 31.015]], "symbols": ["Bi", "Bi", "Se", "Se", "Se", "Bi", "Bi", "Se", "Se", "Se", "Bi", "Bi", "Se", "Se", "Se", "Bi", "Bi", "Se", "Se", "Se", "Bi", "Bi", "Se", "Se", "Se", "Bi", "Bi", "Se", "Se", "Se", "Bi", "Bi", "Se", "Se", "Se", "Bi", "Bi", "Se", "Se", "Se", "Bi", "Bi", "Se", "Se", "Se", "Bi", "Bi", "Se", "Se", "Se", "Bi", "Bi", "Se", "Se", "Se", "Si", "Si", "Si", "Si", "Si", "Si", "Si", "Si", "Co", "Co", "Co", "Co", "Co", "Co", "Co", "Co", "Si", "Si", "Si", "Si", "Si", "Si", "Si", "Si", "Si", "Si", "Si", "Si", "Si", "Si", "Si", "Si", "Co", "Co", "Co", "Co", "Co", "Co", "Co", "Co", "Si", "Si", "Si", "Si", "Si", "Si", "Si", "Si", "Si", "Si", "Si", "Si", "Si", "Si", "Si", "Si", "Co", "Co", "Co", "Co", "Co", "Co", "Co", "Co", "Si", "Si", "Si", "Si", "Si", "Si", "Si", "Si", "Si", "Si", "Si", "Si", "Si", "Si", "Si", "Si", "Co", "Co", "Co", "Co", "Co", "Co", "Co", "Co", "Si", "Si", "Si", "Si", "Si", "Si", "Si", "Si", "Si", "Si", "Si", "Si", "Si", "Si", "Si", "Si", "Co", "Co", "Co", "Co", "Co", "Co", "Co", "Co", "Si", "Si", "Si", "Si", "Si", "Si", "Si", "Si"], "positions_A": [[-19.075, 1.727, 22.429], [-17.078, 2.949, 18.423], [-19.081, 4.175, 20.124], [-19.173, 1.754, 16.864], [-16.883, 2.995, 23.88], [-21.227, 5.25, 22.369], [-19.279, 6.517, 18.417], [-21.36, 7.639, 20.381], [-21.37, 5.072, 16.824], [-19.134, 6.442, 23.786], [-14.946, 1.758, 22.298], [-12.694, 3.062, 18.396], [-14.897, 4.05, 20.234], [-14.412, 1.714, 16.586], [-12.893, 2.946, 23.923], [-17.006, 5.31, 22.27], [-15.145, 6.588, 18.464], [-17.216, 7.72, 20.205], [-17.372, 5.282, 16.815], [-15.012, 6.52, 23.818], [-19.165, 8.909, 22.261], [-16.972, 10.259, 18.378], [-19.082, 11.345, 20.454], [-19.034, 9.344, 16.493], [-17.049, 10.035, 23.817], [-10.799, 1.738, 22.377], [-8.524, 2.826, 18.532], [-10.682, 4.05, 20.528], [-10.446, 1.73, 16.866], [-8.772, 2.942, 23.993], [-12.859, 5.24, 22.332], [-11.035, 6.291, 18.334], [-12.98, 7.576, 20.203], [-13.365, 5.336, 16.554], [-10.896, 6.445, 23.948], [-14.995, 8.889, 22.305], [-12.822, 10.019, 18.455], [-14.782, 11.331, 20.223], [-14.95, 8.947, 16.944], [-12.986, 9.97, 23.915], [-6.713, 1.711, 22.364], [-4.506, 2.919, 18.424], [-6.605, 4.088, 20.59], [-6.475, 1.806, 16.758], [-4.572, 2.971, 23.939], [-8.732, 5.256, 22.463], [-6.847, 6.376, 18.508], [-8.998, 7.626, 20.19], [-8.783, 5.132, 16.836], [-6.664, 6.52, 24.014], [-10.9, 8.827, 22.393], [-8.905, 9.882, 18.416], [-10.812, 11.257, 20.539], [-10.873, 8.529, 16.546], [-8.817, 9.936, 23.914], [-1.14, 5.253, 14.328], [0.024, -0.056, 14.337], [-4.703, 4.378, 14.39], [-3.579, -0.959, 14.31], [-8.31, 3.48, 14.328], [-7.208, -1.858, 14.305], [-11.915, 2.58, 14.274], [-10.88, -2.776, 14.304], [-6.233, 2.63, 14.508], [-7.196, 8.091, 14.531], [-9.852, 1.761, 14.537], [-10.815, 7.202, 14.426], [-13.459, 0.92, 14.483], [-14.418, 6.226, 14.456], [-2.591, 3.532, 14.441], [-3.575, 8.948, 14.524], [-5.116, 7.248, 14.326], [-4.143, 1.863, 14.318], [-8.716, 6.356, 14.378], [-7.782, 0.954, 14.324], [-12.271, 5.479, 14.334], [-11.387, 0.064, 14.328], [-1.5, 8.145, 14.286], [-0.47, 2.759, 14.311], [-14.195, 4.917, 12.573], [-13.163, -0.447, 12.573], [-3.355, 7.6, 12.573], [-2.323, 2.235, 12.573], [-6.968, 6.705, 12.573], [-5.936, 1.341, 12.573], [-10.582, 5.811, 12.573], [-9.549, 0.447, 12.573], [-4.904, 5.811, 12.623], [-3.871, 0.447, 12.623], [-8.517, 4.917, 12.623], [-7.485, -0.447, 12.623], [-12.13, 4.023, 12.623], [-11.098, -1.341, 12.623], [-1.29, 6.705, 12.623], [-0.258, 1.341, 12.623], [-1.807, -0.447, 12.573], [-2.839, 4.917, 12.573], [-5.42, -1.341, 12.573], [-6.452, 4.023, 12.573], [-9.033, -2.235, 12.573], [-10.066, 3.129, 12.573], [-12.646, -3.129, 12.573], [-13.679, 2.235, 12.573], [-12.905, 8.046, 10.719], [-11.872, 2.682, 10.719], [-16.518, 7.152, 10.719], [-15.486, 1.788, 10.719], [-5.678, 9.835, 10.719], [-4.646, 4.47, 10.719], [-9.291, 8.941, 10.719], [-8.259, 3.576, 10.719], [-3.613, 8.941, 10.712], [-2.581, 3.576, 10.712], [-7.227, 8.046, 10.712], [-6.194, 2.682, 10.712], [-10.84, 7.152, 10.712], [-9.808, 1.788, 10.712], [-14.453, 6.258, 10.712], [-13.421, 0.894, 10.712], [-0.516, 2.682, 10.719], [-1.549, 8.046, 10.719], [-4.13, 1.788, 10.719], [-5.162, 7.152, 10.719], [-7.743, 0.894, 10.719], [-8.775, 6.258, 10.719], [-11.356, 0.0, 10.719], [-12.388, 5.364, 10.719], [-9.549, 0.447, 8.829], [-10.582, 5.811, 8.829], [-13.163, -0.447, 8.829], [-14.195, 4.917, 8.829], [-2.323, 2.235, 8.829], [-3.355, 7.6, 8.829], [-5.936, 1.341, 8.829], [-6.968, 6.705, 8.829], [-0.258, 1.341, 8.878], [-1.29, 6.705, 8.878], [-3.871, 0.447, 8.878], [-4.904, 5.811, 8.878], [-7.485, -0.447, 8.878], [-8.517, 4.917, 8.878], [-11.098, -1.341, 8.878], [-12.13, 4.023, 8.878], [-13.679, 2.235, 8.829], [-12.646, -3.129, 8.829], [-2.839, 4.917, 8.829], [-1.807, -0.447, 8.829], [-6.452, 4.023, 8.829], [-5.42, -1.341, 8.829], [-10.066, 3.129, 8.829], [-9.033, -2.235, 8.829], [-8.259, 3.576, 7.051], [-7.227, -1.788, 7.051], [-11.872, 2.682, 7.051], [-10.84, -2.682, 7.051], [-1.032, 5.364, 7.051], [0.0, 0.0, 7.051], [-4.646, 4.47, 7.051], [-3.613, -0.894, 7.051], [-13.421, 0.894, 7.0], [-14.453, 6.258, 7.0], [-2.581, 3.576, 7.0], [-3.613, 8.941, 7.0], [-6.194, 2.682, 7.0], [-7.227, 8.046, 7.0], [-9.808, 1.788, 7.0], [-10.84, 7.152, 7.0], [-12.388, 5.364, 7.051], [-11.356, 0.0, 7.051], [-16.002, 4.47, 7.051], [-14.969, -0.894, 7.051], [-5.162, 7.152, 7.051], [-4.13, 1.788, 7.051], [-8.775, 6.258, 7.051], [-7.743, 0.894, 7.051]]}, "structure_after_dft": {"cell_A": [[-2.065, 10.729, 0.0], [-14.453, -3.576, 0.0], [0.0, 0.0, 31.015]], "symbols": ["Bi", "Bi", "Se", "Se", "Se", "Bi", "Bi", "Se", "Se", "Se", "Bi", "Bi", "Se", "Se", "Se", "Bi", "Bi", "Se", "Se", "Se", "Bi", "Bi", "Se", "Se", "Se", "Bi", "Bi", "Se", "Se", "Se", "Bi", "Bi", "Se", "Se", "Se", "Bi", "Bi", "Se", "Se", "Se", "Bi", "Bi", "Se", "Se", "Se", "Bi", "Bi", "Se", "Se", "Se", "Bi", "Bi", "Se", "Se", "Se", "Si", "Si", "Si", "Si", "Si", "Si", "Si", "Si", "Co", "Co", "Co", "Co", "Co", "Co", "Co", "Co", "Si", "Si", "Si", "Si", "Si", "Si", "Si", "Si", "Si", "Si", "Si", "Si", "Si", "Si", "Si", "Si", "Co", "Co", "Co", "Co", "Co", "Co", "Co", "Co", "Si", "Si", "Si", "Si", "Si", "Si", "Si", "Si", "Si", "Si", "Si", "Si", "Si", "Si", "Si", "Si", "Co", "Co", "Co", "Co", "Co", "Co", "Co", "Co", "Si", "Si", "Si", "Si", "Si", "Si", "Si", "Si", "Si", "Si", "Si", "Si", "Si", "Si", "Si", "Si", "Co", "Co", "Co", "Co", "Co", "Co", "Co", "Co", "Si", "Si", "Si", "Si", "Si", "Si", "Si", "Si", "Si", "Si", "Si", "Si", "Si", "Si", "Si", "Si", "Co", "Co", "Co", "Co", "Co", "Co", "Co", "Co", "Si", "Si", "Si", "Si", "Si", "Si", "Si", "Si"], "positions_A": [[-19.118, 1.963, 22.477], [-17.053, 3.245, 18.45], [-19.184, 4.354, 20.0], [-19.118, 1.943, 16.706], [-16.998, 3.223, 23.876], [-21.333, 5.507, 22.296], [-19.571, 6.73, 18.261], [-21.364, 8.014, 20.472], [-21.611, 5.136, 16.823], [-19.212, 6.676, 23.765], [-14.978, 1.92, 22.229], [-12.263, 3.25, 18.024], [-15.038, 4.286, 20.224], [-14.455, 1.906, 16.538], [-12.965, 3.141, 23.88], [-17.057, 5.496, 22.238], [-15.183, 6.968, 18.606], [-17.484, 7.991, 20.239], [-17.495, 5.605, 16.886], [-15.072, 6.65, 23.733], [-19.233, 9.089, 22.263], [-16.91, 10.472, 18.416], [-19.181, 11.606, 20.412], [-19.02, 9.458, 16.608], [-17.021, 10.263, 23.768], [-10.918, 2.007, 22.321], [-8.363, 2.921, 18.481], [-10.778, 4.184, 20.428], [-10.228, 1.65, 16.864], [-8.886, 3.177, 24.01], [-12.939, 5.418, 22.244], [-11.052, 5.882, 16.911], [-12.909, 7.684, 20.179], [-13.938, 5.519, 16.661], [-11.014, 6.603, 23.91], [-15.042, 9.104, 22.175], [-12.57, 10.089, 18.691], [-14.936, 11.516, 20.381], [-14.944, 9.189, 16.948], [-13.04, 10.1, 23.841], [-6.713, 2.005, 22.513], [-4.542, 3.164, 18.43], [-6.698, 4.254, 20.673], [-6.364, 1.765, 16.749], [-4.676, 3.289, 24.046], [-8.816, 5.431, 22.411], [-6.812, 6.529, 18.487], [-8.898, 7.734, 20.235], [-8.291, 4.954, 16.474], [-6.796, 6.78, 23.929], [-10.955, 8.975, 22.428], [-9.328, 9.933, 18.61], [-10.794, 11.499, 20.601], [-10.906, 8.945, 16.116], [-8.876, 10.085, 23.939], [-1.142, 5.27, 14.383], [0.01, -0.054, 14.339], [-4.68, 4.374, 14.396], [-3.6, -0.916, 14.356], [-8.281, 3.522, 14.368], [-7.262, -1.842, 14.353], [-11.894, 2.652, 14.335], [-10.904, -2.78, 14.32], [-6.193, 2.608, 14.5], [-7.212, 8.123, 14.525], [-9.821, 1.803, 14.527], [-10.869, 7.122, 14.483], [-13.42, 0.945, 14.486], [-14.447, 6.224, 14.481], [-2.566, 3.513, 14.47], [-3.582, 8.961, 14.567], [-5.117, 7.247, 14.357], [-4.112, 1.832, 14.349], [-8.716, 6.389, 14.343], [-7.766, 0.983, 14.301], [-12.322, 5.409, 14.347], [-11.36, 0.09, 14.326], [-1.537, 8.13, 14.278], [-0.439, 2.787, 14.315], [-14.195, 4.917, 12.584], [-13.163, -0.447, 12.584], [-3.355, 7.6, 12.584], [-2.323, 2.235, 12.584], [-6.968, 6.705, 12.584], [-5.936, 1.341, 12.584], [-10.582, 5.811, 12.584], [-9.549, 0.447, 12.584], [-4.904, 5.811, 12.631], [-3.871, 0.447, 12.631], [-8.517, 4.917, 12.631], [-7.485, -0.447, 12.631], [-12.13, 4.023, 12.631], [-11.098, -1.341, 12.631], [-1.29, 6.705, 12.631], [-0.258, 1.341, 12.631], [-1.807, -0.447, 12.584], [-2.839, 4.917, 12.584], [-5.42, -1.341, 12.584], [-6.452, 4.023, 12.584], [-9.033, -2.235, 12.584], [-10.066, 3.129, 12.584], [-12.646, -3.129, 12.584], [-13.679, 2.235, 12.584], [-12.905, 8.046, 10.743], [-11.872, 2.682, 10.743], [-16.518, 7.152, 10.743], [-15.486, 1.788, 10.743], [-5.678, 9.835, 10.743], [-4.646, 4.47, 10.743], [-9.291, 8.941, 10.743], [-8.259, 3.576, 10.743], [-3.613, 8.941, 10.735], [-2.581, 3.576, 10.735], [-7.227, 8.046, 10.735], [-6.194, 2.682, 10.735], [-10.84, 7.152, 10.735], [-9.808, 1.788, 10.735], [-14.453, 6.258, 10.735], [-13.421, 0.894, 10.735], [-0.516, 2.682, 10.743], [-1.549, 8.046, 10.743], [-4.13, 1.788, 10.743], [-5.162, 7.152, 10.743], [-7.743, 0.894, 10.743], [-8.775, 6.258, 10.743], [-11.356, 0.0, 10.743], [-12.388, 5.364, 10.743], [-9.549, 0.447, 8.873], [-10.582, 5.811, 8.873], [-13.163, -0.447, 8.873], [-14.195, 4.917, 8.873], [-2.323, 2.235, 8.873], [-3.355, 7.6, 8.873], [-5.936, 1.341, 8.873], [-6.968, 6.705, 8.873], [-0.258, 1.341, 8.898], [-1.29, 6.705, 8.898], [-3.871, 0.447, 8.898], [-4.904, 5.811, 8.898], [-7.485, -0.447, 8.898], [-8.517, 4.917, 8.898], [-11.098, -1.341, 8.898], [-12.13, 4.023, 8.898], [-13.679, 2.235, 8.873], [-12.646, -3.129, 8.873], [-2.839, 4.917, 8.873], [-1.807, -0.447, 8.873], [-6.452, 4.023, 8.873], [-5.42, -1.341, 8.873], [-10.066, 3.129, 8.873], [-9.033, -2.235, 8.873], [-8.259, 3.576, 7.094], [-7.227, -1.788, 7.094], [-11.872, 2.682, 7.094], [-10.84, -2.682, 7.094], [-1.032, 5.364, 7.094], [0.0, 0.0, 7.094], [-4.646, 4.47, 7.094], [-3.613, -0.894, 7.094], [-13.421, 0.894, 7.009], [-14.453, 6.258, 7.009], [-2.581, 3.576, 7.009], [-3.613, 8.941, 7.009], [-6.194, 2.682, 7.009], [-7.227, 8.046, 7.009], [-9.808, 1.788, 7.009], [-10.84, 7.152, 7.009], [-12.388, 5.364, 7.094], [-11.356, 0.0, 7.094], [-16.002, 4.47, 7.094], [-14.969, -0.894, 7.094], [-5.162, 7.152, 7.094], [-4.13, 1.788, 7.094], [-8.775, 6.258, 7.094], [-7.743, 0.894, 7.094]]}}, {"contact_thickness": "6 planes", "contact_strains": [0.0428, -0.0221], "area_A2": 162.45, "weight": 0.5, "values": {"electron_barrier_eV": -0.558, "hole_barrier_eV": 1.329, "work_function_of_slab_underside_eV": 4.964, "vacuum_level_change_on_adding_sheet_eV": 0.064, "rigid_work_of_separation_J_per_m2": 1.697, "spacing_between_outer_planes_A": 2.252}, "largest_force_eV_per_A": 0.034, "structure_from_learned_potential": {"cell_A": [[-2.065, 10.729, 0.0], [-14.453, -3.576, 0.0], [0.0, 0.0, 32.873]], "symbols": ["Bi", "Bi", "Se", "Se", "Se", "Bi", "Bi", "Se", "Se", "Se", "Bi", "Bi", "Se", "Se", "Se", "Bi", "Bi", "Se", "Se", "Se", "Bi", "Bi", "Se", "Se", "Se", "Bi", "Bi", "Se", "Se", "Se", "Bi", "Bi", "Se", "Se", "Se", "Bi", "Bi", "Se", "Se", "Se", "Bi", "Bi", "Se", "Se", "Se", "Bi", "Bi", "Se", "Se", "Se", "Bi", "Bi", "Se", "Se", "Se", "Si", "Si", "Si", "Si", "Si", "Si", "Si", "Si", "Co", "Co", "Co", "Co", "Co", "Co", "Co", "Co", "Si", "Si", "Si", "Si", "Si", "Si", "Si", "Si", "Si", "Si", "Si", "Si", "Si", "Si", "Si", "Si", "Co", "Co", "Co", "Co", "Co", "Co", "Co", "Co", "Si", "Si", "Si", "Si", "Si", "Si", "Si", "Si", "Si", "Si", "Si", "Si", "Si", "Si", "Si", "Si", "Co", "Co", "Co", "Co", "Co", "Co", "Co", "Co", "Si", "Si", "Si", "Si", "Si", "Si", "Si", "Si", "Si", "Si", "Si", "Si", "Si", "Si", "Si", "Si", "Co", "Co", "Co", "Co", "Co", "Co", "Co", "Co", "Si", "Si", "Si", "Si", "Si", "Si", "Si", "Si", "Si", "Si", "Si", "Si", "Si", "Si", "Si", "Si", "Co", "Co", "Co", "Co", "Co", "Co", "Co", "Co", "Si", "Si", "Si", "Si", "Si", "Si", "Si", "Si", "Co", "Co", "Co", "Co", "Co", "Co", "Co", "Co", "Si", "Si", "Si", "Si", "Si", "Si", "Si", "Si", "Si", "Si", "Si", "Si", "Si", "Si", "Si", "Si"], "positions_A": [[-27.33, 5.306, 24.293], [-25.337, 6.527, 20.284], [-27.337, 7.755, 21.982], [-27.43, 5.338, 18.72], [-25.14, 6.572, 25.746], [-29.481, 8.833, 24.233], [-27.53, 10.094, 20.278], [-29.613, 11.219, 22.235], [-29.625, 8.652, 18.686], [-27.391, 10.023, 25.651], [-23.202, 5.336, 24.164], [-20.962, 6.624, 20.256], [-23.156, 7.625, 22.1], [-22.675, 5.284, 18.451], [-21.145, 6.525, 25.784], [-25.264, 8.888, 24.136], [-23.397, 10.159, 20.327], [-25.471, 11.294, 22.071], [-25.622, 8.859, 18.676], [-23.271, 10.099, 25.682], [-27.418, 12.49, 24.123], [-25.232, 13.83, 20.243], [-27.335, 14.923, 22.32], [-27.289, 12.926, 18.368], [-25.306, 13.612, 25.683], [-19.054, 5.318, 24.233], [-16.786, 6.41, 20.394], [-18.945, 7.632, 22.389], [-18.704, 5.307, 18.729], [-17.024, 6.524, 25.851], [-21.117, 8.819, 24.194], [-19.283, 9.882, 20.201], [-21.238, 11.155, 22.07], [-21.601, 8.91, 18.428], [-19.154, 10.027, 25.808], [-23.251, 12.466, 24.171], [-21.084, 13.596, 20.318], [-23.036, 14.912, 22.091], [-23.208, 12.52, 18.809], [-21.241, 13.55, 25.776], [-14.969, 5.294, 24.222], [-12.765, 6.509, 20.288], [-14.863, 7.672, 22.451], [-14.732, 5.394, 18.626], [-12.829, 6.552, 25.8], [-16.991, 8.837, 24.32], [-15.104, 9.957, 20.365], [-17.253, 11.21, 22.051], [-17.044, 8.714, 18.695], [-14.921, 10.102, 25.873], [-19.156, 12.409, 24.252], [-17.156, 13.468, 20.273], [-19.066, 14.836, 22.396], [-19.134, 12.108, 18.42], [-17.073, 13.518, 25.774], [-1.014, 5.306, 16.164], [-0.049, -0.097, 16.182], [-4.688, 4.385, 16.163], [-3.655, -0.994, 16.131], [-8.237, 3.528, 16.196], [-7.33, -1.9, 16.18], [-11.839, 2.628, 16.171], [-10.895, -2.776, 16.242], [-6.158, 2.65, 16.322], [-7.265, 8.071, 16.348], [-9.77, 1.797, 16.386], [-10.85, 7.104, 16.308], [-13.391, 0.941, 16.394], [-14.492, 6.203, 16.373], [-2.557, 3.63, 16.292], [-3.658, 8.912, 16.4], [-5.191, 7.209, 16.186], [-4.015, 1.901, 16.188], [-8.726, 6.324, 16.171], [-7.695, 0.99, 16.142], [-12.402, 5.428, 16.176], [-11.312, 0.097, 16.18], [-1.586, 8.097, 16.183], [-0.459, 2.782, 16.232], [-14.195, 4.917, 14.437], [-13.163, -0.447, 14.437], [-3.355, 7.6, 14.437], [-2.323, 2.235, 14.437], [-6.968, 6.705, 14.437], [-5.936, 1.341, 14.437], [-10.582, 5.811, 14.437], [-9.549, 0.447, 14.437], [-4.904, 5.811, 14.469], [-3.871, 0.447, 14.469], [-8.517, 4.917, 14.469], [-7.485, -0.447, 14.469], [-12.13, 4.023, 14.469], [-11.098, -1.341, 14.469], [-1.29, 6.705, 14.469], [-0.258, 1.341, 14.469], [-1.807, -0.447, 14.437], [-2.839, 4.917, 14.437], [-5.42, -1.341, 14.437], [-6.452, 4.023, 14.437], [-9.033, -2.235, 14.437], [-10.066, 3.129, 14.437], [-12.646, -3.129, 14.437], [-13.679, 2.235, 14.437], [-12.905, 8.046, 12.56], [-11.872, 2.682, 12.56], [-16.518, 7.152, 12.56], [-15.486, 1.788, 12.56], [-5.678, 9.835, 12.56], [-4.646, 4.47, 12.56], [-9.291, 8.941, 12.56], [-8.259, 3.576, 12.56], [-3.613, 8.941, 12.597], [-2.581, 3.576, 12.597], [-7.227, 8.046, 12.597], [-6.194, 2.682, 12.597], [-10.84, 7.152, 12.597], [-9.808, 1.788, 12.597], [-14.453, 6.258, 12.597], [-13.421, 0.894, 12.597], [-0.516, 2.682, 12.56], [-1.549, 8.046, 12.56], [-4.13, 1.788, 12.56], [-5.162, 7.152, 12.56], [-7.743, 0.894, 12.56], [-8.775, 6.258, 12.56], [-11.356, 0.0, 12.56], [-12.388, 5.364, 12.56], [-9.549, 0.447, 10.728], [-10.582, 5.811, 10.728], [-13.163, -0.447, 10.728], [-14.195, 4.917, 10.728], [-2.323, 2.235, 10.728], [-3.355, 7.6, 10.728], [-5.936, 1.341, 10.728], [-6.968, 6.705, 10.728], [-0.258, 1.341, 10.697], [-1.29, 6.705, 10.697], [-3.871, 0.447, 10.697], [-4.904, 5.811, 10.697], [-7.485, -0.447, 10.697], [-8.517, 4.917, 10.697], [-11.098, -1.341, 10.697], [-12.13, 4.023, 10.697], [-13.679, 2.235, 10.728], [-12.646, -3.129, 10.728], [-2.839, 4.917, 10.728], [-1.807, -0.447, 10.728], [-6.452, 4.023, 10.728], [-5.42, -1.341, 10.728], [-10.066, 3.129, 10.728], [-9.033, -2.235, 10.728], [-8.259, 3.576, 8.828], [-7.227, -1.788, 8.828], [-11.872, 2.682, 8.828], [-10.84, -2.682, 8.828], [-1.032, 5.364, 8.828], [0.0, 0.0, 8.828], [-4.646, 4.47, 8.828], [-3.613, -0.894, 8.828], [-13.421, 0.894, 8.874], [-14.453, 6.258, 8.874], [-2.581, 3.576, 8.874], [-3.613, 8.941, 8.874], [-6.194, 2.682, 8.874], [-7.227, 8.046, 8.874], [-9.808, 1.788, 8.874], [-10.84, 7.152, 8.874], [-12.388, 5.364, 8.828], [-11.356, 0.0, 8.828], [-16.002, 4.47, 8.828], [-14.969, -0.894, 8.828], [-5.162, 7.152, 8.828], [-4.13, 1.788, 8.828], [-8.775, 6.258, 8.828], [-7.743, 0.894, 8.828], [-12.13, 4.023, 7.0], [-11.098, -1.341, 7.0], [-15.744, 3.129, 7.0], [-14.711, -2.235, 7.0], [-4.904, 5.811, 7.0], [-3.871, 0.447, 7.0], [-8.517, 4.917, 7.0], [-7.485, -0.447, 7.0], [-9.033, -2.235, 7.052], [-10.066, 3.129, 7.052], [-12.646, -3.129, 7.052], [-13.679, 2.235, 7.052], [-1.807, -0.447, 7.052], [-2.839, 4.917, 7.052], [-5.42, -1.341, 7.052], [-6.452, 4.023, 7.052], [-6.968, 6.705, 7.052], [-5.936, 1.341, 7.052], [-10.582, 5.811, 7.052], [-9.549, 0.447, 7.052], [-14.195, 4.917, 7.052], [-13.163, -0.447, 7.052], [-3.355, 7.6, 7.052], [-2.323, 2.235, 7.052]]}, "structure_after_dft": {"cell_A": [[-2.065, 10.729, 0.0], [-14.453, -3.576, 0.0], [0.0, 0.0, 32.873]], "symbols": ["Bi", "Bi", "Se", "Se", "Se", "Bi", "Bi", "Se", "Se", "Se", "Bi", "Bi", "Se", "Se", "Se", "Bi", "Bi", "Se", "Se", "Se", "Bi", "Bi", "Se", "Se", "Se", "Bi", "Bi", "Se", "Se", "Se", "Bi", "Bi", "Se", "Se", "Se", "Bi", "Bi", "Se", "Se", "Se", "Bi", "Bi", "Se", "Se", "Se", "Bi", "Bi", "Se", "Se", "Se", "Bi", "Bi", "Se", "Se", "Se", "Si", "Si", "Si", "Si", "Si", "Si", "Si", "Si", "Co", "Co", "Co", "Co", "Co", "Co", "Co", "Co", "Si", "Si", "Si", "Si", "Si", "Si", "Si", "Si", "Si", "Si", "Si", "Si", "Si", "Si", "Si", "Si", "Co", "Co", "Co", "Co", "Co", "Co", "Co", "Co", "Si", "Si", "Si", "Si", "Si", "Si", "Si", "Si", "Si", "Si", "Si", "Si", "Si", "Si", "Si", "Si", "Co", "Co", "Co", "Co", "Co", "Co", "Co", "Co", "Si", "Si", "Si", "Si", "Si", "Si", "Si", "Si", "Si", "Si", "Si", "Si", "Si", "Si", "Si", "Si", "Co", "Co", "Co", "Co", "Co", "Co", "Co", "Co", "Si", "Si", "Si", "Si", "Si", "Si", "Si", "Si", "Si", "Si", "Si", "Si", "Si", "Si", "Si", "Si", "Co", "Co", "Co", "Co", "Co", "Co", "Co", "Co", "Si", "Si", "Si", "Si", "Si", "Si", "Si", "Si", "Co", "Co", "Co", "Co", "Co", "Co", "Co", "Co", "Si", "Si", "Si", "Si", "Si", "Si", "Si", "Si", "Si", "Si", "Si", "Si", "Si", "Si", "Si", "Si"], "positions_A": [[-27.298, 5.656, 24.275], [-25.421, 7.024, 20.296], [-27.446, 7.965, 21.905], [-27.42, 5.788, 18.436], [-25.185, 6.891, 25.688], [-29.524, 9.161, 24.171], [-28.346, 10.66, 19.013], [-29.438, 11.804, 22.282], [-30.237, 8.498, 18.644], [-27.39, 10.348, 25.624], [-23.153, 5.603, 24.093], [-20.523, 6.905, 19.881], [-23.276, 7.934, 22.046], [-22.655, 5.554, 18.341], [-21.166, 6.8, 25.73], [-25.266, 9.199, 24.051], [-23.494, 10.631, 20.46], [-25.512, 11.803, 22.271], [-25.876, 9.379, 18.749], [-23.272, 10.305, 25.557], [-27.386, 12.813, 24.188], [-25.082, 14.195, 20.344], [-27.414, 15.277, 22.265], [-27.239, 13.35, 18.582], [-25.179, 14.002, 25.68], [-19.083, 5.653, 24.225], [-16.622, 6.534, 20.381], [-18.959, 7.848, 22.245], [-18.474, 5.264, 18.736], [-17.052, 6.822, 25.889], [-21.159, 9.077, 24.062], [-19.181, 9.484, 18.746], [-21.19, 11.334, 22.054], [-22.134, 9.206, 18.559], [-19.27, 10.256, 25.78], [-23.261, 12.796, 24.016], [-20.628, 13.622, 20.486], [-23.041, 15.174, 22.22], [-23.331, 12.815, 18.776], [-21.166, 13.845, 25.753], [-14.824, 5.661, 24.359], [-12.818, 6.854, 20.448], [-14.96, 7.906, 22.566], [-14.57, 5.322, 18.603], [-12.886, 6.985, 25.918], [-17.054, 9.081, 24.317], [-15.0, 10.15, 20.45], [-17.066, 11.371, 22.162], [-16.475, 8.471, 18.293], [-14.996, 10.481, 25.764], [-19.172, 12.652, 24.34], [-17.458, 13.585, 20.544], [-18.996, 15.139, 22.453], [-19.686, 12.504, 17.834], [-17.056, 13.749, 25.802], [-1.091, 5.297, 16.177], [-0.02, -0.054, 16.23], [-4.699, 4.422, 16.209], [-3.619, -0.936, 16.171], [-8.228, 3.509, 16.188], [-7.317, -1.882, 16.228], [-11.879, 2.697, 16.286], [-10.871, -2.762, 16.248], [-6.16, 2.661, 16.35], [-7.207, 8.093, 16.332], [-9.745, 1.814, 16.374], [-10.822, 7.093, 16.355], [-13.444, 0.951, 16.348], [-14.439, 6.196, 16.347], [-2.556, 3.534, 16.343], [-3.619, 8.958, 16.393], [-5.141, 7.228, 16.185], [-4.063, 1.851, 16.195], [-8.695, 6.364, 16.174], [-7.71, 0.988, 16.139], [-12.364, 5.418, 16.172], [-11.306, 0.099, 16.262], [-1.557, 8.136, 16.174], [-0.45, 2.778, 16.2], [-14.195, 4.917, 14.448], [-13.163, -0.447, 14.448], [-3.355, 7.6, 14.448], [-2.323, 2.235, 14.448], [-6.968, 6.705, 14.448], [-5.936, 1.341, 14.448], [-10.582, 5.811, 14.448], [-9.549, 0.447, 14.448], [-4.904, 5.811, 14.48], [-3.871, 0.447, 14.48], [-8.517, 4.917, 14.48], [-7.485, -0.447, 14.48], [-12.13, 4.023, 14.48], [-11.098, -1.341, 14.48], [-1.29, 6.705, 14.48], [-0.258, 1.341, 14.48], [-1.807, -0.447, 14.448], [-2.839, 4.917, 14.448], [-5.42, -1.341, 14.448], [-6.452, 4.023, 14.448], [-9.033, -2.235, 14.448], [-10.066, 3.129, 14.448], [-12.646, -3.129, 14.448], [-13.679, 2.235, 14.448], [-12.905, 8.046, 12.592], [-11.872, 2.682, 12.592], [-16.518, 7.152, 12.592], [-15.486, 1.788, 12.592], [-5.678, 9.835, 12.592], [-4.646, 4.47, 12.592], [-9.291, 8.941, 12.592], [-8.259, 3.576, 12.592], [-3.613, 8.941, 12.6], [-2.581, 3.576, 12.6], [-7.227, 8.046, 12.6], [-6.194, 2.682, 12.6], [-10.84, 7.152, 12.6], [-9.808, 1.788, 12.6], [-14.453, 6.258, 12.6], [-13.421, 0.894, 12.6], [-0.516, 2.682, 12.592], [-1.549, 8.046, 12.592], [-4.13, 1.788, 12.592], [-5.162, 7.152, 12.592], [-7.743, 0.894, 12.592], [-8.775, 6.258, 12.592], [-11.356, 0.0, 12.592], [-12.388, 5.364, 12.592], [-9.549, 0.447, 10.756], [-10.582, 5.811, 10.756], [-13.163, -0.447, 10.756], [-14.195, 4.917, 10.756], [-2.323, 2.235, 10.756], [-3.355, 7.6, 10.756], [-5.936, 1.341, 10.756], [-6.968, 6.705, 10.756], [-0.258, 1.341, 10.741], [-1.29, 6.705, 10.741], [-3.871, 0.447, 10.741], [-4.904, 5.811, 10.741], [-7.485, -0.447, 10.741], [-8.517, 4.917, 10.741], [-11.098, -1.341, 10.741], [-12.13, 4.023, 10.741], [-13.679, 2.235, 10.756], [-12.646, -3.129, 10.756], [-2.839, 4.917, 10.756], [-1.807, -0.447, 10.756], [-6.452, 4.023, 10.756], [-5.42, -1.341, 10.756], [-10.066, 3.129, 10.756], [-9.033, -2.235, 10.756], [-8.259, 3.576, 8.878], [-7.227, -1.788, 8.878], [-11.872, 2.682, 8.878], [-10.84, -2.682, 8.878], [-1.032, 5.364, 8.878], [0.0, 0.0, 8.878], [-4.646, 4.47, 8.878], [-3.613, -0.894, 8.878], [-13.421, 0.894, 8.899], [-14.453, 6.258, 8.899], [-2.581, 3.576, 8.899], [-3.613, 8.941, 8.899], [-6.194, 2.682, 8.899], [-7.227, 8.046, 8.899], [-9.808, 1.788, 8.899], [-10.84, 7.152, 8.899], [-12.388, 5.364, 8.878], [-11.356, 0.0, 8.878], [-16.002, 4.47, 8.878], [-14.969, -0.894, 8.878], [-5.162, 7.152, 8.878], [-4.13, 1.788, 8.878], [-8.775, 6.258, 8.878], [-7.743, 0.894, 8.878], [-12.13, 4.023, 7.017], [-11.098, -1.341, 7.017], [-15.744, 3.129, 7.017], [-14.711, -2.235, 7.017], [-4.904, 5.811, 7.017], [-3.871, 0.447, 7.017], [-8.517, 4.917, 7.017], [-7.485, -0.447, 7.017], [-9.033, -2.235, 7.105], [-10.066, 3.129, 7.105], [-12.646, -3.129, 7.105], [-13.679, 2.235, 7.105], [-1.807, -0.447, 7.105], [-2.839, 4.917, 7.105], [-5.42, -1.341, 7.105], [-6.452, 4.023, 7.105], [-6.968, 6.705, 7.105], [-5.936, 1.341, 7.105], [-10.582, 5.811, 7.105], [-9.549, 0.447, 7.105], [-14.195, 4.917, 7.105], [-13.163, -0.447, 7.105], [-3.355, 7.6, 7.105], [-2.323, 2.235, 7.105]]}}], "notes_on_the_results": {"notes": ["in the first cell, the atoms of the sheet's lowest plane lie from 1.72 to 2.55 Å over the contact's top plane, and the barriers are means over places that differ by up to 0.70 eV", "in the second cell, the atoms of the sheet's lowest plane lie from 1.58 to 2.52 Å over the contact's top plane, and the barriers are means over places that differ by up to 0.51 eV", "in the slab's own method the sheet's conduction edge lies at −0.09 eV from the Fermi level, so with 0.1 eV of smearing electrons enter that band and hold the Fermi level there; the electron barrier uses HSE06's edge with its spin–orbit shift, which lies at −0.51 eV from that one", "a negative electron barrier means that there is none, and its size is overstated, by up to 0.51 eV, since in the slab's own method, which has no spin–orbit coupling, that band begins to fill so much later", "a bond in the sheet has changed by over 10%, so the barriers only say where the free sheet's edges would lie"]}, "run_times": ["starting structure from the learned potential PET-MAD, 2 runs (175 to 199 atoms): 136 to 180 s each on 16 vCPUs (AMD EPYC).", "r²SCAN+rVV10 relaxation in our DFT code, 5 runs (175 to 199 atoms): 2,413 to 5,565 s each on 60 vCPUs (AMD EPYC, Intel Xeon).", "r²SCAN+rVV10 single point in our DFT code, 2 runs (175 to 199 atoms): 358 to 439 s each on 60 vCPUs (AMD EPYC).", "r²SCAN+rVV10 single points on the whole and its two parts in our DFT code, 2 runs (175 to 199 atoms): 876 to 943 s each on 60 vCPUs (Intel Xeon).", "HSE06 run on the free sheet of Bi₂Se₃ for its spin–orbit shifts, without the coupling, started from r²SCAN, in our DFT code (5 atoms): 58 s on 16 vCPUs (Intel Xeon).", "HSE06 run on the free sheet of Bi₂Se₃ for its spin–orbit shifts, with the coupling, started from r²SCAN, in our DFT code (5 atoms): 725 s on 16 vCPUs (Intel Xeon)."]}